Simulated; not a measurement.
{"formula": "Gd2V2O7", "space_group": "Fd-3m", "property": "Mössbauer parameters", "of": {"nucleus": "155Gd"}, "method": {"name": "r²SCAN", "program": "dft", "known_error": "In our tests its isomer shifts missed 17 measured ones by 0.02 mm/s on average, of a range of 0.7."}, "notes": ["The parameters are for atoms at rest. Velocities are for the γ ray of 86.5 keV. They are calculated without the U, on the structure and in the magnetic order that r²SCAN+U gave. The coupling is eQVzz, for the ground level's tabulated quadrupole moment Q of +1270 mb (Stone, IAEA, INDC(NDS)-0833, 2021).", "The isomer shift is against a source in SmPd₃, from the density at the nucleus by a straight line that is fitted to the measured shifts of 17 sites. Thirteen of those sites are in closely related silicides, and none is in an oxide. In our tests on three metals, Vzz was 0.4 to 1.6 times the measured one.", "Spin–orbit coupling is left out, which can move the gradients at and beside Gd. In our tests it moved some heavy elements' by next to nothing, and Bi's in Bi₂Se₃ by over half.", "The gradients are those of the magnetic state, whose order, uneven filling of the orbitals or slight distortion can give a site a gradient or an asymmetry that the structure's symmetry forbids.", "The remaining notes are on the crystal's structure and ground state.", "In our tests on oxides, the gap in r²SCAN with a U missed measured ones by 0.5 eV on average, and was about as often too wide as too narrow.", "r²SCAN+U can choose the wrong magnetic order, or give one to a crystal that really has none."], "caution": "Some of these results are doubtful; see the notes after them.", "structure": {"origin_choice": 2, "cell": {"a": 10.087}, "sites": [["Gd", "16c", 0, 0, 0], ["V", "16d", 0.5, 0.5, 0.5], ["O", "8a", 0.125, 0.125, 0.125], ["O", "48f", 0.4221, 0.125, 0.125]], "relaxed_in": "r²SCAN+U (U = 1 eV on V)", "starting_structure": "a calculated one from the Alexandria database"}, "values": {"sites": {"Gd": {"isomer_shift_mm_per_s": 0.55, "quadrupole_coupling_mm_per_s": -12.13, "Vzz_1e21_V_per_m2": -27.5, "asymmetry": 0.02, "Vzz_axis": "along ⟨111⟩ (towards a neighbouring O)"}}}, "ground_state": {"method": "r²SCAN+U", "program": "dft", "energy_above_hull_meV_per_atom": 61, "magnetic_order": "ferrimagnetic", "kind_of_order_is_decided_in_this_method": false}, "notes_on_the_results": {"notes": ["No hyperfine field is given, since in our tests at Eu and Gd its contact part was 3 to 8 times the whole measured field.", "By the DFT code in r²SCAN the crystal is a metal, with moments of up to 6.81 μB, so these values are of another state than the DFT code's in r²SCAN+U.", "The remaining notes are on the crystal's structure and ground state.", "Learned potentials relaxed some other structures of this formula and put them higher, and DFT didn't calculate them, so one may still be lower.", "The magnetic order is undecided, since the lowest states are too close to rank with confidence.", "The electrons with a U may settle in several states, and this is the lowest that a search found in this cell."]}, "run_times": {"this_property": ["r²SCAN single point (22 atoms, 48 k-points, spin-polarised): 74 s on 4 vCPUs (AMD EPYC).", "r²SCAN single point (22 atoms, 7×7×7 k-mesh, spin-polarised): 77 s on 16 vCPUs (AMD EPYC).", "r²SCAN single point with electric field gradients, 2 runs (22 atoms, spin-polarised): 77 s (7×7×7 k-mesh) and 2.3 min (9×9×9 k-mesh) on 16 vCPUs (AMD EPYC).", "Together these used 82 vCPU-minutes."]}}